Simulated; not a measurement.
{"formula": "Sc6TeO12", "space_group": "R-3", "property": "point defect", "of": {"defect": "Zr on Sc's site"}, "method": {"name": "r²SCAN supercell at one k-point, searched from several starting structures in PBEsol, corrected for its size, and set against HSE06's band edges", "program": "VASP 6.6.1, with our DFT code for the band edges and the permittivity, and pydefect 0.10.1 for the correction"}, "notes": ["Charges from +1 to −1 were calculated, in a supercell of 114 atoms whose images lie 11.1 Å apart. There, at one mean-value k-point, away from Γ, VASP relaxed eleven defect structures with PBEsol, and then, with r²SCAN, the best at each charge that the defect held. A relaxation stops, often at its first step in the second functional, once it is predicted to gain under 4 meV more in the first or 8 meV in the second, and that gain is counted. One that runs out of steps may have up to 50 meV left. The size correction (after Kumagai and Oba) uses a static permittivity of 17.1 to 18.2 by axis.", "Only the nearest neighbours are listed, so longer bonds may be left out.", "The remaining notes are on the crystal's structure and ground state.", "The gap in r²SCAN is typically 20 to 30% too narrow, by our tests."], "caution": "Some of these results are doubtful; see the notes after them.", "structure": {"cell": {"a": 9.253, "c": 8.734}, "sites": [["Sc", "18f", 0.0342, 0.2491, 0.64], ["Te", "3a", 0, 0, 0], ["O", "18f", 0.0252, 0.2182, 0.3959], ["O", "18f", 0.0286, 0.1881, 0.8821]], "relaxed_in": "r²SCAN", "starting_structure": "a calculated one from the Materials Cloud three-dimensional crystals database, as copied in the data set Massive Atomic Diversity"}, "values": {"stable_charges": null, "transition_levels": null, "formation_energy_with_fermi_level_at_valence_band_top_eV": null, "formation_energy_with_fermi_level_in_mid_gap_eV": null}, "ground_state": {"method": "r²SCAN", "program": "our DFT code", "energy_above_hull_meV_per_atom": 0, "magnetic_order": "none"}, "notes_on_the_results": {"notes": ["The band edges are HSE06's, by our DFT code, 5.4 eV apart. Aligned by the mean electrostatic potential, HSE06's valence-band top lies 0.71 eV below r²SCAN's, and its conduction-band bottom 0.44 eV above r²SCAN's, whose gap is 4.26 eV with the supercell's settings. These values leave out spin–orbit coupling, which hardly changes the ground state's gap. Unless it is said below, a deep level stays put while those edges move, so its depth changes by that edge's shift.", "The defect's levels aren't settled, since at a charge of −1 a run didn't finish or didn't settle.", "The study goes on without counting those runs of the defect, so none of the numbers below is settled. As the Fermi level rises through the gap, the defect's charge goes from +1 to −1. (+1/−1) lies 3.81 eV above the valence-band top and 1.59 eV below the conduction-band bottom. It takes more than one electron at once (negative U), and there the charge 0 lies 0.44 eV higher. A missing state could only deepen the donor level.", "At a charge of +1, it has 6 O at 2.03 to 2.18 Å, where Sc had 6 O at 2.04 to 2.22 Å. At a charge of −1, it has 7 O at 2.06 to 2.19 Å, where Sc had 6 O at 2.04 to 2.22 Å.", "Formation energy, not settled: −0.02 eV with the Fermi level in mid-gap (−2.72 eV at the valence-band top and −0.51 eV at the conduction-band bottom), under the conditions of growth that favour the defect most, with chemical potentials, counted from the elements at 0 K, of −7.62 eV for Zr and −6.94 eV for Sc, in equilibrium with elemental Te and solid ZrO₂ from the Materials Project. Where the energy is below zero, the defect would form until it had moved the Fermi level.", "At a charge of −1 the defect can capture a hole from the valence-band top, which frees 3.37 eV. Its luminescence isn't settled, since its levels aren't, so these numbers are only for information. The atoms then move, by 3.0 amu^½ Å in mass-weighted distance, and give 1.23 eV to phonons, so the emission peaks at 2.14 eV. Of that relaxation, 0.28 eV is the correction for the cell's size, mostly for the ions' polarisation beyond it. The motion and its forces are only those within the cell. By the forces that set off that motion, the phonons' mean energy is 63 meV, and so the Huang–Rhys factor is 20. That makes the band 0.66 eV wide at half its height in the cold, and 0.72 eV at 300 K. The two states' parabolas cross 0.93 eV up, which is the classical barrier to capture without light. Any error in HSE06's gap passes into these energies. This capture is at the level (0/−1), 3.37 eV above the valence-band top and 2.03 eV below the conduction-band bottom. That isn't among the levels above, since the state at a charge of 0 misses being stable by 0.44 eV where it comes nearest. In that state, with one unpaired electron and 72% of the atoms' spin on one Te and four O, it has 7 O at 2.05 to 2.37 Å, where Sc had 6 O at 2.04 to 2.22 Å.", "At a charge of −1 at least one starting structure didn't settle, or rearranged the whole cell, and is left out. Where Zr has a partly filled d or f shell, its levels are less sure, since r²SCAN misplaces such a shell."], "on_the_method": {"known_error": "Twenty donors' levels were 0.15 eV from measured ones on average, but the seven deeper than 0.1 eV were 0.4 off and the worst 1.4; formation energies were 0.5 eV off for Schottky and Frenkel pairs, nearly all in halides, and a like calculation of neutral oxygen vacancies was 0.8 eV off."}}, "run_times": {"this_property": ["Our DFT code, HSE06 single point with band energies (19 atoms, 3×3×3 k-mesh, bands at 5 k-points): 76 s on 16 vCPUs (AMD EPYC).", "Our DFT code, r²SCAN single point with band energies (19 atoms, 100 k-points, bands at 4 k-points): 11 s on 4 vCPUs (AMD EPYC).", "Our DFT code, r²SCAN DFPT Γ-point phonons, permittivity and Born charges with their ground state (19 atoms, 54 k-points, further k-points of its own for the field's response): 33 s on 16 vCPUs (AMD EPYC).", "pydefect, finite-size charge corrections, 10 runs: 2 to 3 s each on 4 vCPUs, summing to 24 s.", "Its runs, timed or not, include those on the perfect crystal, and any on an element, but not those behind its hull of competing phases."]}}